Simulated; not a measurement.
{"formula": "C13H9F2NO", "space_group": "P-1", "property": "orbital make-up of the electronic states", "method": {"name": "r²SCAN+rVV10, with Löwdin's projections of the states", "program": "our DFT code", "known_error": "In our tests on 61 crystals, our DFT code and VASP agreed within 0.05 eV on a centre and 1 point on a share nine times in ten, but another choice of orbitals often changes a share by 10 to 60% of itself, and typically moves a centre by 0.1 eV, or by 0.3 for an early metal's d and 0.7 for a metal's p."}, "notes": ["Our DFT code projects the states on free atoms' orbitals, made orthogonal by Löwdin's method, and our own script averages over energy, so counts and shares are approximate.", "A shell's centre is the mean energy of the middle 80% of its filled states, over all its element's atoms, and its marks are the means around their 10% and 90% points. Its count includes its share of the bonds, so a formally empty shell has one too.", "Energies are from the valence-band top, and states are counted down to −12 eV. A shell may have gaps between its marks, so its centre is a mean and needn't be a level. Weight in a distant band can pull a mark far out, and the centre too.", "The shares of the highest filled and the lowest empty state are means over any states that are degenerate with them. Those within 0.3 eV can differ, since a flatter band nearby can outweigh that state.", "The rest of the states lies in shells that aren't named, such as most elements' outer s, or in no orbital, as between the atoms.", "The remaining notes are on the crystal's structure and ground state.", "In a crystal of molecules, the gap in r²SCAN+rVV10 was typically 35 to 45% narrower than by G₀W₀ in our tests."], "caution": "Some of these results are doubtful; see the notes after them.", "values": {"filled_shells": {"C 2p": {"electrons_per_atom": 2.7, "centre_eV": -5.06, "lower_mark_eV": -9.8, "upper_mark_eV": -1.1}, "H 1s": {"electrons_per_atom": 0.7, "centre_eV": -6.21, "lower_mark_eV": -10.1, "upper_mark_eV": -3.3}, "O 2p": {"electrons_per_atom": 4.7, "centre_eV": -3.18, "lower_mark_eV": -6.7, "upper_mark_eV": -0.8}, "N 2p": {"electrons_per_atom": 3.8, "centre_eV": -6.08, "lower_mark_eV": -10.6, "upper_mark_eV": -0.9}, "F 2p": {"electrons_per_atom": 5.3, "centre_eV": -5.99, "lower_mark_eV": -9.2, "upper_mark_eV": -3.2}}, "shares_within_0.3_eV_of_the_valence_band_top_percent": {"C 2p": 66, "N 2p": 19, "O 2p": 7, "F 2p": 6, "the rest": 1}, "shares_within_0.3_eV_of_the_conduction_band_bottom_percent": {"C 2p": 79, "O 2p": 11, "N 2p": 4, "F 2p": 2, "H 1s": 1, "the rest": 4}, "shares_of_the_highest_filled_state_percent": {"C 2p": 68, "N 2p": 17, "F 2p": 7, "O 2p": 6, "the rest": 1}, "shares_of_the_lowest_empty_state_percent": {"C 2p": 79, "O 2p": 10, "N 2p": 4, "F 2p": 3, "H 1s": 1, "the rest": 4}}, "structure": {"cell": {"a": 5.408, "b": 7.295, "c": 12.86, "alpha": 107.83, "beta": 99.84, "gamma": 89.9}, "sites": [["C", "2i", 0.028, 0.2226, 0.1334], ["C", "2i", 0.0782, 0.6871, 0.6862], ["C", "2i", 0.1377, 0.6952, 0.7969], ["C", "2i", 0.1448, 0.2402, 0.3536], ["C", "2i", 0.2118, 0.1849, 0.6796], ["C", "2i", 0.2234, 0.1901, 0.7892], ["C", "2i", 0.249, 0.1481, 0.1702], ["C", "2i", 0.3081, 0.1569, 0.2811], ["C", "2i", 0.3631, 0.6451, 0.1626], ["C", "2i", 0.376, 0.6543, 0.2726], ["C", "2i", 0.4125, 0.2617, 0.6478], ["C", "2i", 0.4185, 0.2547, 0.5315], ["C", "2i", 0.4358, 0.2755, 0.8656], ["H", "2i", 0.0468, 0.1163, 0.6191], ["H", "2i", 0.0355, 0.2671, 0.5026], ["H", "2i", 0.0726, 0.1278, 0.8153], ["H", "2i", 0.2079, 0.6279, 0.6304], ["H", "2i", 0.2019, 0.5787, 0.0996], ["H", "2i", 0.2222, 0.5944, 0.298], ["H", "2i", 0.3091, 0.6381, 0.8284], ["H", "2i", 0.3718, 0.0828, 0.1124], ["H", "2i", 0.4789, 0.0979, 0.3108], ["O", "2i", 0.3805, 0.7421, 0.5013], ["N", "2i", 0.1896, 0.247, 0.4658], ["F", "2i", 0.0276, 0.7845, 0.9744], ["F", "2i", 0.448, 0.2804, 0.9719]], "relaxed_in": "r²SCAN+rVV10", "starting_structure": "a measured one from the Crystallography Open Database"}, "ground_state": {"method": "r²SCAN+rVV10", "program": "our DFT code", "energy_above_hull_meV_per_atom": 257, "magnetic_order": "none"}, "notes_on_the_results": {"notes": ["What a shell has below the lowest energy that is counted, as in the 2s bands of N, O and F, is left out, so its count can be short. That limit may run through a band here, so the marks and centres of H 1s and N 2p may depend on it.", "The remaining notes are on the crystal's structure and ground state.", "Its volume ends 8% smaller than in the measured structure from which it began. The calculation leaves out thermal and zero-point expansion."]}, "run_times": {"this_property": ["Our DFT code, r²SCAN+rVV10 single point with density of states (52 atoms, 60 k-points, 440-point k-mesh for the density of states): 3.1 min on 16 vCPUs (Intel Xeon)."]}}